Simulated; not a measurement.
{"formula": "TlSbS2", "space_group": "P-1", "property": "the gap in a hybrid whose exact exchange follows the crystal's screening at every distance", "method": {"name": "a range-separated dielectric-dependent hybrid, starting from the crystal as relaxed in r²SCAN+rVV10", "program": "dft", "run_in": "DD-RSH-CAM with spin–orbit coupling", "in_general": "DD-RSH-CAM (Chen et al., 2018, Phys. Rev. Materials 2, 073803) has full exact exchange at short range, and at long range a share 1/ε∞, by r²SCAN. Elements beyond Ni bring spin–orbit coupling, except beside some lanthanides. Zero-point motion is omitted. On 37 semiconductors without O or Cu, at measured cells, its mean error was 0.16 eV, and plain HSE06's 0.22. Many oxides' gaps are 0.5 to 1 eV too wide. The DFT code gives the permittivity, the screening and the levels. Our own scripts fit the range, and find the band edges, taking levels between the k-mesh's points from a like hybrid of shorter range."}, "values": {"band_gap_by_DD-RSH-CAM_in_eV": 1.85, "excess_of_the_least_direct_gap_over_the_band_gap_by_DD-RSH-CAM_in_eV": 0, "electronic_permittivity_by_r²SCAN": 9.17, "inverse_range_of_the_screening_in_Å⁻¹": 1.2}, "structure": {"cell": {"a": 6.148, "b": 6.319, "c": 11.78, "alpha": 101.37, "beta": 97.6, "gamma": 104.03}, "sites": [["Tl", "2i", 0.0606, 0.3087, 0.1613], ["Tl", "2i", 0.3987, 0.7169, 0.5841], ["Sb", "2i", 0.095, 0.2168, 0.6556], ["Sb", "2i", 0.468, 0.7854, 0.0939], ["S", "2i", 0.0877, 0.1824, 0.4058], ["S", "2i", 0.1271, 0.2134, 0.8803], ["S", "2i", 0.4863, 0.8125, 0.8613], ["S", "2i", 0.499, 0.7795, 0.3251]], "relaxed_in": "r²SCAN+rVV10", "starting_structure": "a measured one from the Crystallography Open Database"}, "notes_on_the_results": {"notes": ["The DFT code calculated the crystal as relaxed in r²SCAN+rVV10, with no atom moved, and made its orbitals self-consistent in the dielectric-dependent hybrid DD-RSH-CAM. Here its share of exact exchange falls from 100% at short range to 10.9% at long range, and the rest is PBE's. The share is half way down when two electrons are 0.40 Å apart.", "The share at long range is the inverse of the electronic permittivity, which by perturbation theory in r²SCAN is 9.17, the mean of the principal values 7.77, 8.40 and 11.35.", "The inverse range, μ = 1.20 Å⁻¹, is fitted to the screening, as calculated at 1782 wavevectors in the random-phase approximation on r²SCAN's bands.", "Band gap in DD-RSH-CAM, with spin–orbit coupling: 1.85 eV, direct, at a point near k = (−0.43, 0.15, 0.15). Without the coupling the band gap is 1.90 eV. The change that the coupling makes was found on a coarser k-mesh. Here k is in the reciprocal axes of the conventional cell."]}, "run_times": {"this_calculation": ["r²SCAN DFPT permittivity and Born charges with their ground state (16 atoms, 40 k-points, further k-points of its own for the field's response): 91 s on 16 vCPUs (AMD EPYC).", "RPA@r²SCAN dielectric matrix at one q-point with its ground state (16 atoms, 2 k-points, 1,783 empty bands, 150 eV screening cutoff): 2.0 min on 16 vCPUs (Intel Xeon).", "DD-RSH-CAM single point (16 atoms, 50 k-points): 3.2 min on 32 vCPUs (AMD EPYC).", "DD-RSH-CAM single point (16 atoms, 12 k-points): 47 s on 16 vCPUs (AMD EPYC).", "DD-RSH-CAM's screened stand-in single point with band energies (16 atoms, 50 k-points, bands at 11 k-points): 7.0 min on 32 vCPUs (Intel Xeon).", "DD-RSH-CAM's screened stand-in single point with band energies (16 atoms, 12 k-points, bands at 10 k-points): 2.0 min on 16 vCPUs (AMD EPYC).", "r²SCAN+SOC single point with band energies (16 atoms, 18 k-points, with a search for the band edges over many further k-points): 24 s on 16 vCPUs (AMD EPYC).", "DD-RSH-CAM+SOC single point (16 atoms, 12 k-points): 12 min on 16 vCPUs (AMD EPYC).", "DD-RSH-CAM's screened stand-in+SOC single point with band energies, 2 runs (16 atoms, 12 k-points): 6.9 min (bands at 3 k-points) and 8.3 min (bands at 1 k-point) on 32 vCPUs.", "Together these used 19 vCPU-hours."]}}